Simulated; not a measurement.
{"formula": "Nd4Si3S12", "space_group": "R3c", "property": "elastic stiffness", "method": {"name": "r²SCAN, from the stresses under strains of about 1% with the atoms relaxed, at 0 K", "program": "our DFT code", "known_error": "In our tests of r²SCAN on semiconductors and insulators without moments, the bulk modulus was typically 6% from the measured one (167 crystals), and the shear modulus 4%, mostly too high (57)."}, "notes": ["The constants are the independent ones, in Voigt's notation, with x along a and y in the plane of a and b.", "The first three moduli are a polycrystal's, as Hill's means of Reuss's and Voigt's bounds, and they give the sound speeds and the Debye temperature. The hydrostatic bulk modulus is a single crystal's, in the limit of zero pressure. The minimum conductivity is Cahill's estimate of what vibrations alone would carry in the same solid fully disordered, at high temperature, and isn't the crystal's.", "An elastically stable crystal can still have unstable vibrations.", "With 4f held in the core, any softening from those electrons' order or their response to a strain is left out. In our tests on 19 such crystals of trivalent lanthanides, eight of them elements, the bulk modulus was typically 4% from the measured one.", "The remaining notes are on the crystal's structure and ground state.", "A real form can lie above another if it is made at high pressure or temperature. DFT can also misrank two forms, as r²SCAN puts rutile above anatase, and hcp Co above bcc.", "Nd is calculated as trivalent, with its 4f electrons held in the core, so their moment and levels are left out. Its PAW file is pslibrary's, regenerated with an added f projector that was set by agreement with VASP.", "The gap in r²SCAN is usually too narrow, but the 4f levels that are left out, above all Pr's and Tb's, can really lie inside a wide gap, and make the real one narrower still."], "structure": {"cell": {"a": 19.219, "c": 7.961}, "sites": [["Nd", "6a", 0, 0, 0], ["Nd", "18b", 0.0039, 0.2325, 0.2097], ["Si", "18b", 0.1476, 0.4674, 0.325], ["S", "18b", 0.0657, 0.3991, 0.5182], ["S", "18b", 0.0838, 0.2018, 0.5083], ["S", "18b", 0.1254, 0.0609, 0.7496], ["S", "18b", 0.1531, 0.3809, 0.1698]], "relaxed_in": "r²SCAN", "starting_structure": "a calculated one from the Materials Project"}, "values": {"bulk_modulus_GPa": 59.7, "shear_modulus_GPa": 20.0, "young_modulus_GPa": 54.1, "poisson_ratio": 0.35, "elastically_stable": true, "elastic_constants_GPa": {"C11": 80.9, "C12": 53.3, "C13": 40.1, "C33": 110, "C44": 25.0, "C14": 5.3}, "density_g_per_cm3": 4.09, "hydrostatic_bulk_modulus_GPa": 59.6, "bulk_modulus_bounds_GPa": [59.6, 59.8], "shear_modulus_bounds_GPa": [18.1, 22.0], "universal_anisotropy_index": 1.1, "bulk_over_shear_modulus": 2.98, "young_moduli_along_x_y_z_GPa": [40.8, 40.8, 85.7], "linear_compressibilities_along_x_y_z_per_TPa": [6.05, 6.05, 4.69], "longitudinal_sound_speed_km_per_s": 4.6, "transverse_sound_speed_km_per_s": 2.21, "mean_sound_speed_km_per_s": 2.49, "debye_temperature_K": 263, "minimum_lattice_thermal_conductivity_W_per_m_K": 0.63}, "measured": ["Measured: density 4.25 g/cm³ (rhombohedral)."], "ground_state": {"method": "r²SCAN", "program": "our DFT code", "energy_above_hull_meV_per_atom": 15, "magnetic_order_without_4f_moments": "none"}, "notes_on_the_results": {"notes": ["The remaining notes are on the crystal's structure and ground state.", "The crystal lies 15 meV per atom above another structure of this formula, one built by analogy with a form of Gd₄Si₃S₁₂, in space group P2_1/c."]}, "run_times": {"this_property": ["Our DFT code, r²SCAN relaxation in a fixed cell for the elastic constants, 5 runs (38 atoms, 28 k-points): from 24 s (1 step) to 2.0 min (7 steps) on 16 vCPUs (AMD EPYC), summing to 6.2 min."]}}